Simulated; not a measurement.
{"formula": "Ti11Se4", "space_group": "C2/m", "property": "a calculation that gave no result", "of": {"calculation": "the phonons' Boltzmann equation", "settings": {"functional": "r2SCAN", "temperature": 300, "grain": 100}}, "method": {"name": "the phonons' Boltzmann equation, for the crystal as relaxed in r²SCAN", "program": "dft"}, "notes": ["The remaining notes are on the crystal's structure and ground state.", "r²SCAN can give a metal moments that are too large, or that the real one lacks, and can choose the wrong order."], "structure": {"cell": {"a": 25.611, "b": 3.431, "c": 19.249, "beta": 117.97}, "sites": [["Ti", "2a", 0, 0, 0], ["Ti", "4i", 0.0033, 0, 0.2472], ["Ti", "4i", 0.0242, 0, 0.4335], ["Ti", "4i", 0.0839, 0, 0.935], ["Ti", "4i", 0.117, 0, 0.1963], ["Ti", "4i", 0.1173, 0, 0.7102], ["Ti", "4i", 0.1449, 0, 0.3958], ["Ti", "4i", 0.1606, 0, 0.5822], ["Ti", "4i", 0.1996, 0, 0.0991], ["Ti", "4i", 0.2117, 0, 0.93], ["Ti", "4i", 0.271, 0, 0.4652], ["Ti", "4i", 0.2779, 0, 0.2934], ["Ti", "4i", 0.2896, 0, 0.6554], ["Ti", "4i", 0.4026, 0, 0.1668], ["Ti", "4i", 0.4029, 0, 0.9374], ["Ti", "4i", 0.4319, 0, 0.4284], ["Ti", "4i", 0.4883, 0, 0.8745], ["Se", "4i", 0.304, 0, 0.8002], ["Se", "4i", 0.3097, 0, 0.1849], ["Se", "4i", 0.3309, 0, 0.0101], ["Se", "4i", 0.3904, 0, 0.5321], ["Se", "4i", 0.4098, 0, 0.7203], ["Se", "4i", 0.4694, 0, 0.321]], "relaxed_in": "r²SCAN", "starting_structure": "a calculated one from the Materials Project"}, "ground_state": {"method": "r²SCAN", "program": "dft", "energy_above_hull_meV_per_atom": 1, "magnetic_order": "antiferromagnetic"}, "notes_on_the_results": {"notes": ["The conductivity isn't settled, since the calculation of too many of the first displaced supercells failed."]}, "run_times": {"this_calculation": ["Drawing of randomly displaced supercells: 16 s on 4 vCPUs (AMD EPYC).", "r²SCAN single point, out of memory, 2 runs (450 atoms, 2×2×2 k-mesh, spin-polarised): 7 to 11 s each on 16 vCPUs.", "r²SCAN single point, 2 runs (270 atoms, 2×2×2 k-mesh, spin-polarised): 19 to 30 min each on 32 vCPUs (Intel Xeon).", "Together these used 26 vCPU-hours."]}}